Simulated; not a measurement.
{"material": "amorphous SiO₂/largely crystalline HfO₂ with an oxide layer of 75% La and 25% Ba", "family": "dipole layers between amorphous silica and largely crystalline hafnia", "design": {"dopant": "La", "codopant": "Ba", "share": 25}, "added_cations_1e14_per_cm2": {"Ba": 1.81, "La": 5.44}, "method": "Learned potentials made this structure. NEP89 quenched the two films, and PET-MAD relaxed them, and then, with every mass set to 25 u, melted the middle of the stack at 5000 K, held it at 3200 K for 4.5 ps, cooled it to 1400 K in 9 ps and then to 100 K, and relaxed it. r²SCAN at 500 eV (PAW, Γ point, dipole correction) then relaxed it for up to 12 steps, towards 0.12 eV/Å. Atoms tagged 0 stayed where the potentials put them, and those tagged 2 moved as one body. The undoped stacks' and crystalline oxides' values were calculated beforehand in the DFT code, with the same PAW files. A threshold shift is the vacuum step of a blank, which is the same stack with a layer of HfO₂, less this stack's.", "check_against_measurements": "This method missed its check: for six elements, differences between mean shifts were 0.32 V off, where 0.25 was allowed and predicting no change gives 0.44. That supports a large change's direction, and not its size. The other quantities are unchecked. No measured shift was compared for Ba.", "limits": "There is no silicon channel, gate metal or fixed charge, and the layer was put at the interface by hand. The potentials have no explicit long-range electrostatics. PET-MAD's energies favour large dipoles more than r²SCAN's do, so it probably exaggerates differences between layers. The slab's free faces can set its gap. The melt's height is fixed by an assumed volume for each oxide, which the added thickness mostly repeats.", "note": "This is one small glass. Its step scatters from glass to glass by 0.6 to 1.2 V, depending on the layer, so only the mean of many is a prediction. A state's shares are as the DFT code divides it among the atoms, and another division would give other shares.", "zero_of_the_shifts": "The blank only adds HfO₂ to HfO₂, which should shift nothing, yet its vacuum step lies 0.26 ± 0.05 V from that of the stack with no layer, for an unknown cause. So the zero of these shifts is unsure by about that much, and those from the blank were mostly more negative than the measured ones.", "threshold_shift_of_all_cells_V": {"mean": -0.888, "standard_error": 0.074, "cells": 128, "mean_from_the_stack_with_no_layer": -0.624}, "r2SCAN": {"vacuum_step_hafnia_less_silica_eV": -1.038, "slab_gap_eV": 4.382, "highest_filled_state_shares": {"Si": 0.0, "O": 0.93, "Hf": 0.03, "La": 0.04, "Ba": 0.0}, "lowest_empty_state_shares": {"Si": 0.0, "O": 0.4, "Hf": 0.6, "La": 0.0, "Ba": 0.0}, "threshold_shift_V": -0.74, "largest_force_left_eV_per_angstrom": 0.103, "dopants": {"Ba": {"effective_coordination_number": 6.15, "oxygen_bond_angstrom": 2.795, "share_of_its_oxygens_on_Si": 0.57, "share_of_its_oxygens_on_Hf": 0.5}, "La": {"effective_coordination_number": 5.75, "oxygen_bond_angstrom": 2.442, "share_of_its_oxygens_on_Si": 0.48, "share_of_its_oxygens_on_Hf": 0.48}}, "Si_O_Si_bridges": 42, "oxygens_on_one_Si": 12, "O_O_bonds": 0}, "structure_from_the_learned_potentials": {"cell_angstrom": [10.5, 10.5, 29.0], "elements": "Si O O Si O O O O O O O O O O Si O O O O Si O Si O Si O O O Si O O Si O Si Si O O O O O Si O O Si Si Si Si Si O O O O O O Si Si O O O Si Si Si Si O O O O O O Si Si O O O O O Hf O O Hf Hf O O O Hf Hf O Hf O Hf O O Hf O O O O O O O O O O Hf Hf O Hf O Hf Hf Hf O O Hf O O O O O O O O Hf O O O O O O Hf O O Hf O Hf Hf O Hf O Hf Hf Hf O O O La La O La O Ba O O Ba O O O La O La O La O O", "tags": "0110000011001011011111110101001001100110111010111110011011000011000001101222211212122212221112222212212111211111211122111211212112221111222121221111111111111111111", "positions_angstrom": [[5.218, 5.362, 7.832], [0.9, 8.168, 9.73], [8.581, 3.752, 9.315], [4.324, 3.213, 5.944], [1.137, 1.319, 5.759], [6.629, 0.207, 5.962], [0.399, 10.289, 7.914], [4.559, 6.758, 7.274], [0.134, 5.554, 9.726], [1.838, 1.21, 11.976], [2.836, 3.386, 5.302], [2.194, 7.564, 6.489], [8.953, 9.128, 9.415], [7.838, 1.337, 8.079], [1.562, 2.133, 9.024], [8.235, 6.487, 9.484], [4.456, 1.588, 6.072], [5.091, 0.227, 15.361], [4.516, 7.671, 11.305], [6.994, 3.33, 14.604], [5.068, 5.537, 9.491], [3.848, 10.298, 9.011], [2.624, 0.856, 8.998], [4.133, 4.33, 13.379], [0.028, 6.51, 5.341], [5.174, 7.187, 18.741], [10.154, 7.907, 7.494], [0.633, 7.966, 13.169], [5.563, 3.87, 5.068], [4.366, 4.037, 7.366], [1.977, 2.827, 11.845], [4.326, 9.26, 6.121], [7.028, 4.199, 5.769], [9.212, 5.252, 8.98], [8.347, 8.121, 11.734], [3.38, 8.829, 8.486], [7.637, 2.713, 5.978], [4.464, 10.193, 10.511], [3.367, 4.855, 14.66], [1.472, 2.885, 6.038], [2.598, 6.188, 10.367], [6.507, 8.517, 9.94], [5.455, 8.99, 11.081], [0.607, 7.782, 6.171], [1.042, 6.691, 10.45], [0.201, 0.11, 6.292], [8.043, 7.983, 10.187], [4.509, 5.289, 12.091], [5.526, 3.637, 13.88], [3.656, 8.161, 16.318], [2.174, 0.05, 14.422], [1.792, 2.91, 7.63], [9.182, 0.542, 5.981], [4.169, 6.166, 10.757], [8.791, 2.07, 9.316], [9.522, 5.233, 7.391], [7.739, 2.382, 13.502], [2.117, 3.063, 10.239], [10.381, 8.952, 8.727], [7.81, 1.194, 6.477], [5.103, 0.162, 6.514], [3.623, 8.076, 7.06], [10.444, 1.917, 9.209], [8.223, 1.442, 10.674], [5.194, 0.178, 8.121], [0.514, 9.245, 5.457], [6.644, 5.122, 7.064], [0.252, 3.848, 5.565], [9.777, 5.136, 5.803], [1.215, 0.311, 13.152], [3.433, 3.081, 12.568], [8.309, 4.967, 5.082], [7.244, 1.666, 20.033], [5.485, 8.255, 22.108], [5.486, 5.536, 21.923], [1.988, 6.79, 23.505], [1.987, 5.537, 21.923], [8.261, 0.049, 15.28], [8.947, 5.669, 19.78], [5.483, 1.535, 23.497], [8.882, 7.099, 18.241], [3.733, 0.242, 23.861], [3.738, 9.563, 20.23], [7.234, 9.373, 22.394], [0.235, 4.128, 22.411], [1.982, 3.01, 22.115], [3.71, 8.531, 18.24], [7.231, 2.682, 23.931], [8.982, 1.535, 23.499], [8.984, 3.013, 22.118], [8.876, 1.759, 18.05], [7.248, 3.018, 18.417], [5.702, 4.331, 18.143], [7.234, 7.937, 23.927], [1.978, 0.287, 21.91], [8.989, 5.541, 21.93], [8.981, 0.288, 21.91], [1.987, 8.257, 22.107], [0.523, 2.325, 16.402], [0.232, 2.682, 23.932], [5.483, 0.284, 21.909], [8.926, 4.359, 18.145], [3.734, 4.125, 22.404], [2.072, 0.445, 19.837], [0.173, 4.261, 20.217], [5.569, 5.487, 19.759], [3.736, 7.939, 23.926], [1.842, 5.46, 19.758], [6.634, 0.152, 16.452], [0.071, 3.127, 18.167], [5.492, 9.678, 18.231], [3.706, 4.751, 20.243], [5.486, 6.789, 23.506], [7.255, 9.623, 20.2], [0.321, 8.081, 16.671], [0.44, 1.618, 19.499], [7.231, 0.24, 23.866], [3.738, 5.494, 23.878], [5.928, 1.505, 17.962], [1.901, 9.767, 18.209], [0.033, 5.392, 15.431], [3.736, 9.373, 22.39], [7.281, 4.265, 20.224], [7.884, 4.682, 14.794], [7.236, 5.494, 23.884], [7.234, 6.759, 20.069], [8.986, 8.26, 22.116], [0.235, 9.647, 20.292], [9.004, 0.531, 19.75], [5.485, 3.009, 22.112], [0.243, 5.494, 23.887], [1.981, 1.535, 23.498], [3.671, 1.563, 19.445], [5.455, 0.565, 19.75], [7.118, 8.252, 18.656], [1.712, 4.39, 18.034], [0.236, 9.375, 22.392], [0.23, 0.24, 23.867], [8.988, 6.792, 23.512], [0.205, 8.28, 18.656], [7.234, 4.127, 22.409], [2.262, 7.106, 18.596], [3.732, 2.683, 23.927], [0.24, 7.938, 23.926], [1.991, 6.33, 16.016], [8.426, 10.144, 12.903], [0.188, 6.772, 20.003], [10.422, 10.49, 16.1], [5.957, 9.641, 12.469], [3.981, 2.801, 16.799], [9.096, 9.648, 18.292], [1.976, 7.67, 14.024], [5.996, 2.202, 11.473], [9.806, 8.232, 14.076], [6.826, 2.586, 16.041], [0.837, 3.648, 12.557], [3.972, 9.097, 14.258], [0.804, 9.423, 12.393], [10.01, 3.415, 14.352], [7.078, 8.543, 16.637], [8.782, 6.808, 15.754], [10.35, 0.931, 13.767], [0.56, 6.846, 11.985]]}, "structure_after_r2SCAN": {"cell_angstrom": [10.5, 10.5, 29.0], "elements": "Si O O Si O O O O O O O O O O Si O O O O Si O Si O Si O O O Si O O Si O Si Si O O O O O Si O O Si Si Si Si Si O O O O O O Si Si O O O Si Si Si Si O O O O O O Si Si O O O O O Hf O O Hf Hf O O O Hf Hf O Hf O Hf O O Hf O O O O O O O O O O Hf Hf O Hf O Hf Hf Hf O O Hf O O O O O O O O Hf O O O O O O Hf O O Hf O Hf Hf O Hf O Hf Hf Hf O O O La La O La O Ba O O Ba O O O La O La O La O O", "tags": "0110000011001011011111110101001001100110111010111110011011000011000001101222211212122212221112222212212111211111211122111211212112221111222121221111111111111111111", "positions_angstrom": [[5.218, 5.362, 7.832], [0.931, 8.125, 9.662], [8.605, 3.713, 9.309], [4.324, 3.213, 5.944], [1.137, 1.319, 5.759], [6.629, 0.207, 5.962], [0.399, 10.289, 7.914], [4.559, 6.758, 7.274], [0.192, 5.487, 9.649], [1.949, 1.135, 11.804], [2.836, 3.386, 5.302], [2.194, 7.564, 6.489], [8.982, 9.09, 9.478], [7.838, 1.337, 8.079], [1.576, 2.124, 9.007], [8.259, 6.429, 9.459], [4.456, 1.588, 6.072], [5.222, 0.014, 15.128], [4.576, 7.636, 11.293], [7.088, 3.149, 14.443], [5.102, 5.52, 9.483], [3.843, 10.294, 8.995], [2.633, 0.851, 8.962], [4.233, 4.177, 13.275], [0.028, 6.51, 5.341], [5.212, 6.834, 18.469], [10.154, 7.907, 7.494], [0.785, 7.875, 13.02], [5.563, 3.87, 5.068], [4.366, 4.037, 7.366], [2.092, 2.753, 11.755], [4.326, 9.26, 6.121], [7.028, 4.199, 5.769], [9.238, 5.203, 8.974], [8.274, 7.986, 11.723], [3.38, 8.829, 8.486], [7.637, 2.713, 5.978], [4.468, 10.146, 10.48], [3.458, 4.552, 14.598], [1.472, 2.885, 6.038], [2.646, 6.18, 10.303], [6.526, 8.468, 9.836], [5.497, 8.949, 10.988], [0.607, 7.782, 6.171], [1.079, 6.642, 10.358], [0.201, 0.11, 6.292], [8.043, 7.902, 10.165], [4.504, 5.274, 12.087], [5.642, 3.49, 13.707], [3.741, 7.872, 16.088], [2.34, -0.058, 14.245], [1.792, 2.91, 7.63], [9.182, 0.542, 5.981], [4.197, 6.137, 10.74], [8.82, 2.041, 9.305], [9.522, 5.233, 7.391], [7.803, 2.167, 13.357], [2.165, 3.082, 10.17], [10.381, 8.952, 8.727], [7.81, 1.194, 6.477], [5.103, 0.162, 6.514], [3.623, 8.076, 7.06], [10.469, 1.899, 9.199], [8.294, 1.361, 10.647], [5.194, 0.178, 8.121], [0.514, 9.245, 5.457], [6.644, 5.122, 7.064], [0.252, 3.848, 5.565], [9.777, 5.136, 5.803], [1.387, 0.182, 12.969], [3.587, 2.951, 12.401], [8.309, 4.967, 5.082], [7.277, 1.305, 19.76], [5.519, 7.868, 21.822], [5.52, 5.149, 21.637], [2.022, 6.403, 23.219], [2.021, 5.15, 21.637], [8.355, -0.164, 15.082], [8.974, 5.311, 19.492], [5.517, 1.148, 23.211], [8.908, 6.762, 17.962], [3.767, -0.145, 23.575], [3.768, 9.204, 19.958], [7.268, 8.986, 22.108], [0.269, 3.74, 22.125], [2.016, 2.623, 21.829], [3.757, 8.199, 18.006], [7.265, 2.295, 23.645], [9.016, 1.148, 23.213], [9.018, 2.626, 21.832], [8.922, 1.42, 17.796], [7.282, 2.693, 18.118], [5.708, 3.982, 17.879], [7.268, 7.55, 23.641], [2.012, -0.101, 21.624], [9.022, 5.154, 21.643], [9.015, -0.099, 21.624], [2.021, 7.87, 21.821], [0.614, 2.021, 16.186], [0.266, 2.294, 23.646], [5.517, -0.103, 21.623], [8.977, 4.015, 17.868], [3.768, 3.738, 22.118], [2.109, 0.092, 19.567], [0.215, 3.893, 19.937], [5.594, 5.126, 19.481], [3.77, 7.551, 23.64], [1.887, 5.104, 19.479], [6.73, -0.164, 16.245], [0.112, 2.784, 17.949], [5.54, 9.337, 17.973], [3.74, 4.381, 19.967], [5.519, 6.402, 23.22], [7.299, 9.246, 19.916], [0.389, 7.761, 16.428], [0.477, 1.251, 19.25], [7.265, -0.147, 23.58], [3.772, 5.106, 23.592], [5.959, 1.171, 17.695], [1.947, 9.441, 17.927], [0.092, 5.181, 15.189], [3.769, 8.986, 22.104], [7.311, 3.907, 19.94], [7.963, 4.505, 14.587], [7.27, 5.106, 23.598], [7.268, 6.399, 19.793], [9.02, 7.872, 21.83], [0.282, 9.274, 20.017], [9.034, 0.177, 19.473], [5.519, 2.622, 21.826], [0.277, 5.107, 23.601], [2.015, 1.148, 23.212], [3.707, 1.207, 19.185], [5.499, 0.226, 19.484], [7.127, 7.881, 18.384], [1.752, 4.063, 17.764], [0.27, 8.988, 22.106], [0.264, -0.147, 23.581], [9.022, 6.405, 23.226], [0.228, 7.927, 18.402], [7.268, 3.74, 22.123], [2.318, 6.774, 18.36], [3.766, 2.296, 23.641], [0.273, 7.551, 23.639], [2.06, 6.04, 15.826], [8.496, 10.121, 12.727], [0.216, 6.4, 19.72], [10.536, 10.172, 15.865], [6.039, 9.638, 12.335], [3.978, 2.418, 16.524], [9.158, 9.318, 18.007], [2.1, 7.452, 13.85], [5.988, 1.985, 11.391], [9.993, 8.257, 13.923], [6.947, 2.41, 15.878], [1.004, 3.566, 12.538], [4.068, 8.868, 14.066], [1.117, 9.272, 12.199], [10.078, 3.177, 14.221], [7.128, 8.241, 16.355], [8.868, 6.633, 15.439], [10.485, 0.747, 13.546], [0.543, 6.752, 11.873]]}, "run_times": ["melt and quench of 2 cells with the learned potential PET-MAD, 64 runs (163 atoms): 2,052 to 6,384 s each on 4 vCPUs (AMD EPYC, Intel Xeon).", "r²SCAN relaxation, 128 runs (163 atoms): 150 to 1,364 s each on 16 vCPUs (AMD EPYC, Intel Xeon).", "HSE06 single point, 4 runs (163 atoms): 572 to 714 s each on 16 vCPUs (AMD EPYC)."]}